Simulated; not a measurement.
{"formula": "Sr4Zr3O10", "space_group": "I4/mmm", "property": "point defect", "of": {"defect": "O vacancy", "site_is_one_of": [["O", "4c", 0, 0.5, 0], ["O", "4e", 0, 0, 0.071], ["O", "4e", 0, 0, 0.2138], ["O", "8g", 0, 0.5, 0.1413]]}, "method": {"name": "r²SCAN supercell at one k-point, searched from several starting structures in PBEsol, corrected for its size, and set against HSE06's band edges", "program": "VASP 6.6.1, with our DFT code for the band edges and the permittivity, and pydefect 0.10.1 for the correction", "known_error": "Seven anion vacancies' levels were 0.6 eV from measured ones on average; formation energies were 0.5 eV off for Schottky and Frenkel pairs, nearly all in halides, and a like calculation of neutral oxygen vacancies was 0.8 eV off."}, "notes": ["The remaining notes are on the crystal's structure and ground state.", "The gap in r²SCAN is typically 20 to 30% too narrow, by our tests."], "caution": "Some of these results are doubtful; see the notes after them.", "values": {"stable_charges": null, "transition_levels": null, "formation_energy_with_fermi_level_at_valence_band_top_eV": null, "formation_energy_with_fermi_level_in_mid_gap_eV": null}, "structure": {"cell": {"a": 4.142, "c": 29.234}, "sites": [["Sr", "4e", 0, 0, 0.2958], ["Sr", "4e", 0, 0, 0.4302], ["Zr", "2a", 0, 0, 0], ["Zr", "4e", 0, 0, 0.1428], ["O", "4c", 0, 0.5, 0], ["O", "4e", 0, 0, 0.071], ["O", "4e", 0, 0, 0.2138], ["O", "8g", 0, 0.5, 0.1413]], "relaxed_in": "r²SCAN", "starting_structure": "a calculated one from the Alexandria database"}, "ground_state": {"method": "r²SCAN", "program": "our DFT code", "energy_above_hull_meV_per_atom": 40, "magnetic_order": "none"}, "notes_on_the_results": {"notes": ["By its imaginary polar vibration the perfect crystal would distort at 0 K, and these numbers are for the undistorted form.", "Charges from +2 to 0 were calculated, in a supercell of 85 atoms whose images lie 9.3 Å apart. There, at one mean-value k-point, away from Γ, VASP relaxed six defect structures with PBEsol, and then, with r²SCAN, the best at each charge that the defect held. A relaxation stops, often at its first step in the second functional, once it is predicted to gain under 4 meV more in the first or 8 meV in the second, and that gain is counted. One that runs out of steps may have up to 50 meV left. The size correction (after Kumagai and Oba) uses a static permittivity taken as 37 to over 200 by axis. In our DFT code's perturbation theory with r²SCAN a polar vibration is imaginary, at 48i cm⁻¹, so the crystal has no static permittivity of its own, and that vibration is taken as real and very soft. Of the four sites that O has, only three were calculated.", "The band edges are HSE06's, by our DFT code, 4.8 eV apart. Aligned by the mean electrostatic potential, HSE06's valence-band top lies 0.70 eV below r²SCAN's, and its conduction-band bottom 0.28 eV above r²SCAN's, whose gap is 3.80 eV with the supercell's settings. Unless it is said below, a deep level stays put while those edges move, so its depth changes by that edge's shift.", "The defect's levels aren't settled, since at a charge of +2 and 0 the whole cell rearranged. Started from the same rearrangement, the perfect supercell falls by 1.62 eV in PBEsol, so at the search's rough settings the crystal itself isn't stable.", "These further numbers aren't settled. States at a charge of +2 and 0 aren't counted, since the whole cell rearranged. If they are counted, then by r²SCAN's own states, at +2 and 0, (+2/0) lies 0.91 eV below the conduction-band bottom. A rearranged cell's energy may include the 1.62 eV that the perfect supercell gains too. The formation energy in mid-gap is then −4.01 eV, under the conditions of growth that favour the defect most.", "The remaining notes are on the crystal's structure and ground state.", "Another structure of this formula, one from the Materials Project in space group Pbca, lies 35 meV per atom below the crystal."]}, "run_times": {"this_property": ["Our DFT code, r²SCAN single point (17 atoms, 49 k-points): 7 s on 4 vCPUs (Intel Xeon).", "Our DFT code, HSE06 single point with band energies (17 atoms, 25 k-points, bands at 1 k-point): 28 s on 16 vCPUs (AMD EPYC).", "Our DFT code, r²SCAN single point with band energies (17 atoms, 81 k-points, bands at 4 k-points): 10 s on 4 vCPUs (AMD EPYC).", "Our DFT code, r²SCAN DFPT Γ-point phonons, permittivity and Born charges with their ground state (17 atoms, 49 k-points, further k-points of its own for the field's response): 36 s on 16 vCPUs (AMD EPYC).", "pydefect, finite-size charge corrections, 4 runs: 3 to 5 s each on 4 vCPUs, summing to 14 s.", "Its runs, timed or not, include those on the perfect crystal, and any on an element, but not those behind its hull of competing phases."]}}